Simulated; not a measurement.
{"reaction": "[Ti(H₂O)₆]³⁺ + C₂H₆O₇P₂²⁻ ⇌ [Ti(C₂H₆O₇P₂)(H₂O)₄]⁺ + 2 H₂O", "what": "Binding of C₂H₆O₇P₂²⁻, to give Ti(III) with 1 × 1-hydroxyethane-1,1-diphosphonate, at a net charge of +1", "ligand": {"name": "1-hydroxyethane-1,1-diphosphonate", "as_a_neutral_molecule": "C₂H₈O₇P₂", "SMILES_without_its_movable_protons,_and_with_its_donors_numbered": "[O-:1]P([O-:2])(=[O:3])C(C)([O-:7])P([O-:4])([O-:5])=[O:6]"}, "about": "An equilibrium in water at 25 °C and infinite dilution, of the sort that decides what wet etches, cleans and polishes dissolve and keep in solution. A complex here has one central atom, and is given in its lowest form found, with whatever number of bound waters that has. Ions and ligands are crossed to fill series, so many of these species would really precipitate, polymerise or react further, or form too slowly to be seen, and none of that is considered.", "series": ["Binding of C₂H₆O₇P₂²⁻, to give M(III) with 1 × 1-hydroxyethane-1,1-diphosphonate, at a net charge of +1", "Binding of L, with a charge of −2, to give Ti(III) with 1 × L, at a net charge of +1", "Binding of C₂H₆O₇P₂²⁻, to give Ti(III) with n × 1-hydroxyethane-1,1-diphosphonate, at a net charge of +3 − 2n"], "method": {"solvent": "There are two models of the water, both inside a continuum. The fuller one gives each solute 12 explicit outer waters, beyond any that are bound to its centre. The other has no outer waters. The continuum has no hydrogen bonds, and hydrates small or highly charged ions too weakly, so without outer waters a reaction that neutralises charge is often too favourable by many powers of ten.", "structures": "The learned potential OrbMol-v2, with a cheap continuum and corrections from DFT, searched the number of bound waters, the donors, the protons' places, the shape and the conformation. The lowest forms were then relaxed in B3LYP-D4 by PySCF, in C-PCM water with SMD's radii, with def2-SVP on H to F, def2-TZVP on heavier atoms (less the main groups' f functions), and diffuse functions on N, chalcogens and halogens. They were ranked by their free energy in ωB97M-V, the main method, less 8 kJ/mol for each bound water, which is our estimate of its gain from outer waters. The lowest was given outer waters, as were any close second and any likely form with one or two more bound waters, which may last only among outer ones. The lowest of those was then taken, by that method and the potential's vibrations, or by DFT's own where those were in doubt. It's used in every method. The model with no outer waters uses the form from which that cluster was begun, which needn't be its own lowest. Except under its clusters, a species is described below as it is with no outer waters.", "outer_waters": "The learned potential searched about 250 arrangements of the outer waters on that form, and B3LYP-D4 relaxed the whole of the likeliest cluster in which the solute keeps its protons and ligands. Its vibrations are from one-sided differences of DFT's forces, less the potential's estimate of their anharmonic error. A solute X has the chemical potential of X(H₂O)₁₂, less that of (H₂O)₁₂ at a twelfth of the liquid's concentration. One minimum so stands for the liquid's many arrangements. Bound waters may come off as it relaxes, which leaves more than 12 outer ones, and those further ones are subtracted at water's own chemical potential. The solute's conformation isn't searched again among the waters, so it may keep an inner hydrogen bond that they would really open. A free ligand, or an ion with only water's ligands, usually has the mean of two or three independent searches. Any CCSD(T) value with outer waters is ωB97M-V's, plus what CCSD(T) changes in the reaction without them, in which each proton is for this counted as H₃O⁺ less H₂O. There is none if a species has another form among the waters.", "free_energies": "All methods share the terms for nuclear motion: a rigid rotor with B3LYP-D4's unscaled harmonic vibrations, from differences of its forces, with Grimme's free-rotor entropy for modes under about 100 cm⁻¹. Small imaginary wavenumbers, which waters' nearly free turns often give, count as real. The terms include the spin's multiplicity and the symmetry number, which for a complex and its clusters is that of its donors on the nearest ideal polyhedron, halved if it's chiral and its ligand isn't. A linear complex has the whole molecule's, if that is larger. Other forms, conformers and orbital degeneracy aren't counted. Solutes are at 1 mol/L, and water is the pure liquid.", "stand_ins": "So it searched again, with a closed-shell element standing in for the centre, for the outer waters of [Ti(H₂O)₆]³⁺, and for the outer waters of [Ti(C₂H₆O₇P₂)(H₂O)₄]⁺. DFT relaxed both results with the real element, and the second was taken if it was clearly lower or a new form.", "open_forms": "Where one of the free ligand's lowest forms was closed by a hydrogen bond from an acidic OH, its open conformers were searched too, and the lowest was also given outer waters, unless it lay far higher.", "energies": "Final energies are single points by PySCF, in the def2-TZVPD basis with density fitting, in SMD's continuum of water at 25 °C, with SMD18's radii for Br and I and at least 2 Å for each metal. Elements past Kr have def2's scalar-relativistic core potentials, and there is no other relativity, no spin–orbit coupling and no counterpoise correction. The second continuum is C-PCM, with 1.2 times the van der Waals radii (1.32 Å for H, and at least 2.4 Å for metals) and no surface tensions. The values in a vacuum are on the same structures. There most ions with two or more negative charges don't bind their last electrons, which only the basis holds in. Open shells are unrestricted. Several fillings of the centre's open shell were tried where its levels lie close.", "water": "With outer waters, a water molecule's chemical potential is the step from (H₂O)₁₂ to (H₂O)₁₃, by the means of about 16 searches of each. Without them, it's that of one molecule in the continuum, at 55.34 mol/L.", "properties": "Charges, spins and Wiberg's bond orders are of ωB97M-V's orbitals in SMD, in intrinsic atomic orbitals that are built on the free atoms' Hartree–Fock orbitals. The frontier levels are that calculation's too, where the lowest empty one is often a diffuse state, and the dipole is about the centre of mass.", "tests": "Of 464 species that were searched again with twice the starts, 13 came out over 14 kJ/mol lower with outer waters, which is 2.5 powers of ten in a constant, and 13 as much higher. The largest fall was 25 kJ/mol. Of 925 searches of outer waters on ions that had several, 1 ended over 25 kJ/mol above their middle one, or the lower of two. Such a stray is left out, but wouldn't be noticed in a complex with a ligand, which nearly always has only one. In 189 reactions with no outer waters, ωB97M-V/def2-QZVPPD was 2.9 kJ/mol from the main method on average (4.2% of their free energies' mean size). In 189 reactions with no outer waters, ωB97M-V by Psi4 was 0.9 kJ/mol from the main method on average (1.3% of their free energies' mean size).", "runs": "The runs below include those on rival forms, whose warnings needn't apply to the forms that are used."}, "results": [{"model": "with 12 outer waters", "equation": "[Ti(H₂O)₆]³⁺ + C₂H₆O₇P₂²⁻ ⇌ [Ti(C₂H₆O₇P₂)(H₂O)₄]⁺ + 2 H₂O", "known_error": "Against 553 binding constants that were measured, or follow from measured constants, ωB97M-V's values with 12 outer waters were 2.5 powers of ten off on average (50% of their mean size), with a mean error of +1.8. The other methods' average misses were: PBE0-D3(BJ) 3.3, r²SCAN-D4 2.9, CCSD(T) 2.5 (on 131). Between like-charged cases that differ only in the ion or the ligand, the 2741 changes were off by 67% of their measured mean size, and 92% of the 1754 of a power of ten or more had the right sign. Within one oxidation state, the 2708 changes were off by 67% of their measured mean size, and 92% of the 1736 of a power of ten or more had the right sign. The check of ωB97M-V, whose marks were 2 powers of ten, 50% and 85%, was missed. For the 172 with a ligand that we class, like this one, as binding by two donors, the mean error was +2.3, with a standard deviation of 1.8. For the 22 with this case's charges, the mean error was +1.6, with a standard deviation of 1.7. For the 5 with this ligand, the mean error was +2.5, with a standard deviation of 1.8. Too few have this ion to give an error for those.", "scatter": "Independent searches of one solute's outer waters scatter by about 6 kJ/mol, which here is a standard deviation of about 1.4 in the value.", "log₁₀ K of binding": {"ωB97M-V": 8.3, "PBE0-D3(BJ)": 10.2, "r²SCAN-D4": 8.4}, "agreement": "The 3 methods agree in sign, and span 1.9, or 23% of ωB97M-V's value. They share the structures and the model of the water, whose errors aren't in that spread."}, {"model": "with no outer waters", "equation": "[Ti(H₂O)₆]³⁺ + C₂H₆O₇P₂²⁻ ⇌ [Ti(C₂H₆O₇P₂)(H₂O)₄]⁺ + 2 H₂O", "known_error": "Against 553 binding constants that were measured, or follow from measured constants, ωB97M-V's values with no outer waters were 9.3 powers of ten off on average (185% of their mean size), with a mean error of +9.3. The other methods' average misses were: PBE0-D3(BJ) 10.0, r²SCAN-D4 10.1, LC-ωPBE-D3(BJ) 10.4, CCSD(T) 9.1 (on 188). Between like-charged cases that differ only in the ion or the ligand, the 2741 changes were off by 121% of their measured mean size, and 93% of the 1754 of a power of ten or more had the right sign. Within one oxidation state, the 2708 changes were off by 120% of their measured mean size, and 93% of the 1736 of a power of ten or more had the right sign. The check of ωB97M-V, whose marks were 2 powers of ten, 50% and 85%, was missed. For the 172 with a ligand that we class, like this one, as binding by two donors, the mean error was +9.8, with a standard deviation of 4.6. For the 22 with this case's charges, the mean error was +14.4, with a standard deviation of 6.3. For the 5 with this ligand, the mean error was +17.5, with a standard deviation of 4.3. Too few have this ion to give an error for those.", "log₁₀ K of binding": {"ωB97M-V": 23.8, "PBE0-D3(BJ)": 25.5, "r²SCAN-D4": 24.2, "LC-ωPBE-D3(BJ)": 25.2}, "agreement": "The 4 methods agree in sign, and span 1.7, or 7% of ωB97M-V's value. They share the structures and the model of the water, whose errors aren't in that spread.", "in_another_continuum": {"ωB97M-V in C-PCM": 37.4}}], "free_energy's_parts_kJ_per_mol": {"ωB97M-V energy in a vacuum": -2402.3, "ωB97M-V SMD solvation": 2262.2, "B3LYP-D4 nuclear motion, with spin and symmetry": 4.0, "total with no outer waters": -136.1, "ωB97M-V change to the model with outer waters": 88.8, "total with 12 outer waters": -47.3}, "species": [{"species": "[Ti(H₂O)₆]³⁺", "spin": "doublet", "spins_tried": ["doublet"], "ωB97M-V_⟨S²⟩": 0.751, "coordination_number": 6, "shape": "octahedral", "bonds_to_the_centre": [{"donor": "H₂O", "B3LYP-D4_lengths_Å": [2.049, 2.05, 2.05, 2.051, 2.058, 2.061], "ωB97M-V_bond_orders": [0.42, 0.42, 0.42, 0.42, 0.42, 0.42]}], "ωB97M-V_charges_e": {"Ti": 1.53, "H₂O, on average": 0.25}, "ωB97M-V_spin_on_the_centre": 0.99, "most_positive_proton": {"on": "O", "ωB97M-V_charge_e": 0.458, "B3LYP-D4_bond_length_Å": 0.973}, "ωB97M-V_levels_eV": {"highest filled": -10.042, "lowest empty": -0.329}, "ωB97M-V_dipole_D": 1.3, "ωB97M-V_SMD_solvation_energy_kJ_per_mol": -1933.4, "B3LYP-D4_zero_point_energy_kJ_per_mol": 383.9, "symmetry_number": 24, "searched": {"relaxations by the learned potential": 396, "constitutions ranked by DFT": 10, "forms that DFT began to relax": 12}, "other_forms": [{"form": "[Ti(H₂O)₇]³⁺", "spin": "doublet", "shape": "capped trigonal prismatic", "donors": {"H₂O": 7}, "free_energy_above_it_with_no_outer_waters_kJ_per_mol": {"ωB97M-V": 19.2, "PBE0-D3(BJ)": 24.2, "r²SCAN-D4": 16.5, "LC-ωPBE-D3(BJ)": 26.6}}], "forms_compared_with_outer_waters": {"about": "Each is from its own search, and as DFT left it. Their free energies are by ωB97M-V and the learned potential's vibrations, and are unsure by about 10 kJ/mol. ", "forms": [{"form": "[Ti(H₂O)₆]³⁺", "spin": "doublet", "shape": "octahedral", "donors": {"H₂O": 6}, "free_energy_kJ_per_mol": 0}, {"form": "[Ti(H₂O)₇]³⁺", "spin": "doublet", "shape": "capped trigonal prismatic", "donors": {"H₂O": 7}, "free_energy_kJ_per_mol": 13}]}, "its_clusters_with_outer_waters": [{"hydrogen_bonds_given_to_the_outer_waters": 11, "hydrogen_bonds_taken_from_them": 0, "ωB97M-V_charge_on_them_e": 0.97, "B3LYP-D4_bonds_to_the_centre_Å": {"H₂O": [2.027, 2.053, 2.065, 2.067, 2.072, 2.082]}, "ωB97M-V_chemical_potential_less_that_with_no_outer_waters_kJ_per_mol": -77.7}, {"hydrogen_bonds_given_to_the_outer_waters": 12, "hydrogen_bonds_taken_from_them": 2, "ωB97M-V_charge_on_them_e": 0.96, "B3LYP-D4_bonds_to_the_centre_Å": {"H₂O": [2.046, 2.059, 2.069, 2.07, 2.08, 2.103]}, "ωB97M-V_chemical_potential_less_that_with_no_outer_waters_kJ_per_mol": -73.4}]}, {"species": "C₂H₆O₇P₂²⁻", "spin": "singlet", "the_ligands'_movable_protons_are_on": {"phosphoryl O": 2, "alcohol O": 1}, "most_positive_proton": {"on": "O", "ωB97M-V_charge_e": 0.421, "B3LYP-D4_bond_length_Å": 0.972}, "ωB97M-V_most_negative_donor's_charge_e": -1.14, "ωB97M-V_levels_eV": {"highest filled": -9.209, "lowest empty": 0.97}, "ωB97M-V_dipole_D": 12.96, "ωB97M-V_SMD_solvation_energy_kJ_per_mol": -886.7, "B3LYP-D4_zero_point_energy_kJ_per_mol": 276.3, "symmetry_number": 1, "searched": {"relaxations by the learned potential": 528, "constitutions ranked by DFT": 3, "forms that DFT began to relax": 5}, "other_forms": [{"form": "C₂H₆O₇P₂²⁻", "spin": "singlet", "the_ligands'_movable_protons_are_on": {"phosphoryl O": 2, "alcohol O": 1}, "conformation": "closed by a hydrogen bond from an acidic OH to another of its oxygens", "free_energy_above_it_with_no_outer_waters_kJ_per_mol": {"ωB97M-V": -16.5, "PBE0-D3(BJ)": -21.4, "r²SCAN-D4": -20.1, "LC-ωPBE-D3(BJ)": -18.7}}], "forms_compared_with_outer_waters": {"about": "Each is from its own search, and as DFT left it. Their free energies are by ωB97M-V and the learned potential's vibrations, and are unsure by about 10 kJ/mol. ", "forms": [{"form": "C₂H₆O₇P₂²⁻", "spin": "singlet", "the_ligands'_movable_protons_are_on": {"phosphoryl O": 2, "alcohol O": 1}, "free_energy_kJ_per_mol": 0}, {"form": "C₂H₆O₇P₂²⁻", "spin": "singlet", "the_ligands'_movable_protons_are_on": {"phosphoryl O": 2, "alcohol O": 1}, "conformation": "closed by a hydrogen bond from an acidic OH to another of its oxygens", "free_energy_kJ_per_mol": 5}]}, "its_clusters_with_outer_waters": [{"hydrogen_bonds_given_to_the_outer_waters": 3, "hydrogen_bonds_taken_from_them": 12, "ωB97M-V_charge_on_them_e": -0.51, "ωB97M-V_chemical_potential_less_that_with_no_outer_waters_kJ_per_mol": -48.8}, {"hydrogen_bonds_given_to_the_outer_waters": 3, "hydrogen_bonds_taken_from_them": 10, "ωB97M-V_charge_on_them_e": -0.44, "ωB97M-V_chemical_potential_less_that_with_no_outer_waters_kJ_per_mol": -50.6}, {"hydrogen_bonds_given_to_the_outer_waters": 2, "hydrogen_bonds_taken_from_them": 11, "ωB97M-V_charge_on_them_e": -0.51, "ωB97M-V_chemical_potential_less_that_with_no_outer_waters_kJ_per_mol": -40.6}]}, {"species": "[Ti(C₂H₆O₇P₂)(H₂O)₄]⁺", "spin": "doublet", "spins_tried": ["doublet"], "ωB97M-V_⟨S²⟩": 0.751, "coordination_number": 6, "shape": "octahedral", "opposite_each_other": ["H₂O and H₂O", "H₂O and phosphoryl O of C₂H₆O₇P₂", "H₂O and phosphoryl O of C₂H₆O₇P₂"], "bonds_to_the_centre": [{"donor": "phosphoryl O of C₂H₆O₇P₂", "B3LYP-D4_lengths_Å": [1.913, 2.034], "ωB97M-V_bond_orders": [0.69, 0.46]}, {"donor": "H₂O", "B3LYP-D4_lengths_Å": [2.081, 2.082, 2.118, 2.137], "ωB97M-V_bond_orders": [0.38, 0.38, 0.33, 0.33]}], "ωB97M-V_charges_e": {"Ti": 1.44, "C₂H₆O₇P₂": -1.2, "H₂O, on average": 0.19}, "ωB97M-V_spin_on_the_centre": 0.97, "the_ligands'_movable_protons_are_on": {"phosphoryl O": 2, "alcohol O": 1}, "most_positive_proton": {"on": "O", "ωB97M-V_charge_e": 0.449, "B3LYP-D4_bond_length_Å": 0.972}, "ωB97M-V_levels_eV": {"highest filled": -8.886, "lowest empty": 0.368}, "ωB97M-V_dipole_D": 27.59, "ωB97M-V_SMD_solvation_energy_kJ_per_mol": -496.3, "B3LYP-D4_zero_point_energy_kJ_per_mol": 544.6, "symmetry_number": 2, "searched": {"relaxations by the learned potential": 308, "constitutions ranked by DFT": 32, "forms that DFT began to relax": 8}, "B3LYP-D4_harmonic_wavenumbers_cm⁻¹": "55 74 80 103 112 114 125 132 152 158 174 181 184 187 192 204 210 219 220 224 239 248 256 280 285 299 301 315 323 359 367 385 391 408 410 422 430 446 467 512 543 553 557 573 590 615 619 653 785 865 872 893 928 967 1001 1044 1091 1110 1122 1129 1196 1236 1314 1386 1435 1444 1567 1569 1571 1603 3044 3131 3153 3363 3370 3733 3736 3737 3738 3740 3790 3813 3818 3820", "B3LYP-D4_atoms_Å": "Ti 0.000 0.000 0.000; O 1.064 0.083 1.587; P 2.320 0.766 2.199; O 2.152 1.236 3.594; O 3.523 -0.273 2.095; C 2.751 2.118 1.004; C 4.057 2.809 1.396; O 1.662 3.055 0.960; P 2.870 1.333 -0.669; O 1.451 0.940 -1.070; O 3.891 0.247 -0.588; O 3.386 2.450 -1.681; H 4.281 3.613 0.680; H 4.894 2.100 1.406; H 3.958 3.248 2.401; O -0.776 1.904 0.583; O -1.661 -0.967 0.797; O -1.141 0.233 -1.770; O 0.708 -1.854 -0.628; H -1.381 2.346 -0.035; H 0.174 -2.661 -0.708; H -1.846 -0.397 -1.992; H -2.491 -0.529 1.049; H 1.704 3.632 1.741; H 2.726 3.123 -1.928; H 3.826 -0.380 1.156; H -0.701 0.478 -2.601; H -0.002 2.508 0.712; H -1.830 -1.922 0.753; H 1.467 -1.941 -1.228", "its_clusters_with_outer_waters": [{"hydrogen_bonds_given_to_the_outer_waters": 9, "hydrogen_bonds_taken_from_them": 7, "ωB97M-V_charge_on_them_e": 0.48, "B3LYP-D4_bonds_to_the_centre_Å": {"phosphoryl O of C₂H₆O₇P₂": [1.963, 2.04], "H₂O": [2.052, 2.072, 2.102, 2.163]}, "ωB97M-V_chemical_potential_less_that_with_no_outer_waters_kJ_per_mol": -51.5}], "the_first_cluster's_B3LYP-D4_atoms_Å": "Ti 0.000 0.000 0.000; O 1.121 0.042 1.611; P 2.514 0.575 2.029; O 2.686 0.779 3.493; O 3.623 -0.443 1.513; C 2.759 2.118 1.025; C 4.060 2.824 1.407; O 1.621 2.971 1.202; P 2.751 1.599 -0.757; O 1.322 1.155 -1.039; O 3.795 0.535 -0.973; O 3.101 2.867 -1.624; H 4.179 3.735 0.803; H 4.928 2.172 1.237; H 4.037 3.105 2.470; O -0.839 1.868 0.697; O -1.533 -1.082 0.830; O -1.078 0.114 -1.802; O 0.802 -1.803 -0.632; H -1.328 2.338 -0.026; H 0.158 -2.535 -0.760; H -1.770 -0.575 -1.992; H -2.292 -0.643 1.282; H 1.607 3.402 2.107; H 2.526 3.701 -1.421; H 3.813 -0.328 0.539; H -0.489 0.151 -2.618; H -0.040 2.412 0.914; H -1.742 -1.989 0.501; H 1.450 -1.770 -1.400; O 1.341 4.157 3.555; H 0.600 4.779 3.496; H 1.027 3.424 4.148; O -0.385 4.332 -2.787; H -0.833 5.057 -3.248; H -1.098 3.779 -2.381; O -2.125 2.672 -1.533; H -1.939 1.748 -1.814; H -3.088 2.782 -1.566; O 2.511 -1.405 -2.600; H 1.909 -0.848 -3.144; H 3.064 -0.760 -2.105; O 0.799 1.964 5.053; H 0.045 1.408 4.753; H 1.553 1.535 4.582; O -0.818 0.007 3.896; H -1.660 0.239 3.457; H -0.185 -0.072 3.157; O -2.881 -1.803 -2.419; H -2.904 -1.990 -3.372; H -3.803 -1.621 -2.173; O 1.602 4.833 -0.983; H 1.362 4.435 -0.122; H 0.812 4.724 -1.569; O 0.560 0.173 -3.876; H 0.877 1.111 -4.007; H 0.202 -0.111 -4.731; O 1.443 2.704 -4.100; H 0.762 3.295 -3.699; H 2.174 2.727 -3.457; O -2.955 0.723 2.188; H -2.404 1.400 1.745; H -3.857 1.075 2.224; O -1.486 -3.331 -0.617; H -1.723 -4.260 -0.482; H -2.051 -2.995 -1.350"}], "run_times": ["a search by a learned potential (OrbMol-v2, with a cheap continuum), with single points by B3LYP-D4 in C-PCM water in PySCF, 3 runs (3 to 22 atoms): 18 to 247 s each on 8 vCPUs (AMD EPYC).", "relaxation of the likeliest forms by B3LYP-D4 in C-PCM water, in PySCF, 4 runs (17 to 22 atoms): 205 to 1,148 s each on 8 vCPUs (AMD EPYC, Intel Xeon).", "a search by a learned potential (OrbMol-v2, with a cheap continuum), with single points and forces by B3LYP-D4 in C-PCM water in PySCF (22 atoms): 231 s on 8 vCPUs (AMD EPYC).", "relaxation of the likeliest forms by B3LYP-D4 in C-PCM water, in PySCF (3 atoms): 17 s on 4 vCPUs (AMD EPYC).", "vibrations by B3LYP-D4 in C-PCM water, in PySCF (3 atoms): 5 s on 4 vCPUs (AMD EPYC).", "def2-TZVPD single points in PySCF, in four functionals in SMD water, and in ωB97M-V also in C-PCM and a vacuum, 10 runs (3 to 22 atoms): 11 to 626 s each on 4 vCPUs (AMD EPYC, Intel Xeon).", "vibrations by B3LYP-D4 in C-PCM water, in PySCF, 4 runs (17 to 22 atoms): 278 to 582 s each on 16 vCPUs (AMD EPYC).", "a search of outer waters by a learned potential (OrbMol-v2, with a cheap continuum), 11 runs (53 to 66 atoms): 618 to 1,541 s each on 32 vCPUs (AMD EPYC, Intel Xeon).", "relaxation with outer waters by B3LYP-D4 in C-PCM water, in PySCF, 14 runs (53 to 58 atoms): 677 to 2,531 s each on 16 vCPUs (AMD EPYC, Intel Xeon).", "a search of outer waters by a learned potential (OrbMol-v2, with a cheap continuum), with a closed-shell stand-in for the centre, 5 runs (55 to 66 atoms): 1,305 to 2,004 s each on 32 vCPUs (AMD EPYC, Intel Xeon).", "def2-TZVPD single points in PySCF, in three functionals in SMD water, 2 runs (55 atoms): 1,818 to 2,302 s each on 16 vCPUs (AMD EPYC, Intel Xeon).", "def2-TZVPD single points in PySCF, in three functionals in SMD water, 8 runs (53 to 58 atoms): 619 to 1,071 s each on 32 vCPUs (AMD EPYC, Intel Xeon).", "vibrations with outer waters by B3LYP-D4 in C-PCM water, in PySCF, 19 runs (53 to 66 atoms): 1,719 to 7,025 s each on 32 vCPUs (AMD EPYC, Intel Xeon).", "a search by a learned potential (OrbMol-v2, with a cheap continuum), with single points by B3LYP-D4 in C-PCM water in PySCF (17 atoms): 123 s on 16 vCPUs (AMD EPYC).", "a search by a learned potential (OrbMol-v2, with a cheap continuum), with single points and forces by B3LYP-D4 in C-PCM water in PySCF, 2 runs (17 to 33 atoms): 117 to 2,474 s each on 16 vCPUs (Intel Xeon).", "relaxation of the likeliest forms by B3LYP-D4 in C-PCM water, in PySCF (33 atoms): 2,884 s on 16 vCPUs (AMD EPYC).", "def2-TZVPD single points in PySCF, in four functionals in SMD water, and in ωB97M-V also in C-PCM and a vacuum, 3 runs (30 atoms): 1,331 to 2,274 s each on 8 vCPUs (AMD EPYC, Intel Xeon).", "vibrations by B3LYP-D4 in C-PCM water, in PySCF (30 atoms): 2,440 s on 32 vCPUs (AMD EPYC).", "relaxation with outer waters by B3LYP-D4 in C-PCM water, in PySCF, 2 runs (66 atoms): 3,668 to 4,569 s each on 32 vCPUs (Intel Xeon).", "def2-TZVPD single points in PySCF, in three functionals in SMD water (66 atoms): 1,333 s on 60 vCPUs (Intel Xeon)."]}